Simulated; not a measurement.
{"formula": "Rb2ThCl6", "space_group": "P2_1/c", "property": "orbital make-up of the electronic states", "method": {"name": "r²SCAN+rVV10, with Löwdin's projections of the states", "program": "our DFT code", "known_error": "In our tests on 61 crystals, our DFT code and VASP agreed within 0.05 eV on a centre and 1 point on a share nine times in ten, but another choice of orbitals often changes a share by 10 to 60% of itself, and typically moves a centre by 0.1 eV, or by 0.3 for an early metal's d and 0.7 for a metal's p."}, "notes": ["Our DFT code projects the states on free atoms' orbitals, made orthogonal by Löwdin's method, and our own script averages over energy, so counts and shares are approximate.", "A shell's centre is the mean energy of the middle 80% of its filled states, over all its element's atoms, and its marks are the means around their 10% and 90% points. Its count includes its share of the bonds, so a formally empty shell has one too.", "Energies are from the valence-band top, and states are counted down to −12 eV, or −17 for Rb 4p, Th 6d and Cl 3p. A shell may have gaps between its marks, so its centre is a mean and needn't be a level. Weight in a distant band can pull a mark far out, and the centre too.", "The shares of the highest filled and the lowest empty state are means over any states that are degenerate with them. Those within 0.3 eV can differ, since a flatter band nearby can outweigh that state.", "In reality the 5f states of Th are much changed by spin–orbit coupling and by correlation, which are left out, so their figures are only a rough guide.", "The rest of the states lies in shells that aren't named, such as most elements' outer s, or in no orbital, as between the atoms. Most metals' empty p shells aren't projected on, so their neighbours' counts and shares take in part of that weight.", "The d shell of Th is wide enough to take in part of the neighbours' states, so its weight in the filled states can be too high.", "The f shell of Th is empty in the free atom, so its count is mixed in from other states, and its weight in the filled states depends much on the projection.", "r²SCAN puts the empty f levels of Th too low, so their share of the lowest empty states can be too high.", "These states are calculated without spin–orbit coupling, which would split Rb 4p, Th 5f and Th 6d.", "The remaining notes are on the crystal's structure and ground state.", "The gap of a halide in r²SCAN+rVV10 is typically 25 to 35% too narrow, by our tests."], "caution": "The crystal's structure or ground state is in some doubt; see the notes after the results.", "structure": {"cell": {"a": 7.135, "b": 8.215, "c": 12.178, "beta": 122.85}, "sites": [["Rb", "4e", 0.2776, 0.0812, 0.7392], ["Th", "2a", 0, 0, 0], ["Cl", "4e", 0.1705, 0.025, 0.2567], ["Cl", "4e", 0.2211, 0.7182, 0.0416], ["Cl", "4e", 0.3521, 0.1718, 0.0387]], "relaxed_in": "r²SCAN+rVV10", "starting_structure": "a calculated one from the Alexandria database"}, "values": {"filled_shells": {"Rb 4p": {"electrons_per_atom": 6.0, "centre_eV": -8.11, "lower_mark_eV": -8.2, "upper_mark_eV": -8.1}, "Th 6d": {"electrons_per_atom": 2.1, "centre_eV": null, "lower_mark_eV": null, "upper_mark_eV": -1.1}, "Th 5f": {"electrons_per_atom": 0.6, "centre_eV": -0.51, "lower_mark_eV": -0.9, "upper_mark_eV": -0.2}, "Cl 3p": {"electrons_per_atom": 5.5, "centre_eV": -0.79, "lower_mark_eV": -1.8, "upper_mark_eV": -0.1}}, "shares_within_0.3_eV_of_the_valence_band_top_percent": {"Cl 3p": 96, "Th 5f": 2, "the rest": 2}, "shares_within_0.3_eV_of_the_conduction_band_bottom_percent": {"Th 5f": 95, "Cl 3p": 3, "the rest": 2}, "shares_of_the_highest_filled_state_percent": {"Cl 3p": 98, "Th 5f": 1, "the rest": 1}, "shares_of_the_lowest_empty_state_percent": {"Th 5f": 97, "the rest": 3}}, "ground_state": {"method": "r²SCAN+rVV10", "program": "our DFT code", "energy_above_hull_meV_per_atom": 54, "magnetic_order": "none"}, "notes_on_the_results": {"notes": ["Part of Th 6d lies far down, among the s bands, which pull its lower mark down to −13.1 eV, and can pull its centre too, which comes out at −3.37 eV, so neither is given as a value.", "The highest energy at which Rb 4p holds most of the states is −8.04 eV, and the next band begins 6.00 eV above that.", "The remaining notes are on the crystal's structure and ground state.", "The crystal's relaxation moved far from the starting structure.", "The crystal lies 54 meV per atom above another structure of this formula, one built by analogy with a form of In₂ThBr₆, in space group C2/c."]}, "run_times": {"this_property": ["Our DFT code, r²SCAN+rVV10 single point with density of states (18 atoms, 36 k-points, 336-point k-mesh for the density of states): 70 s on 16 vCPUs (Intel Xeon)."]}}